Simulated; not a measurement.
{"formula": "Li3TlTiS4", "space_group": "P-43m", "property": "point defect", "of": {"defect": "Tl on Li's site"}, "method": {"name": "r²SCAN+rVV10 supercell at one k-point, searched from several starting structures in PBEsol, corrected for its size, and set against HSE06's band edges", "program": "VASP 6.6.1, with our DFT code for the band edges and the permittivity, and pydefect 0.10.1 for the correction"}, "notes": ["Charges from +2 to 0 were calculated, in a supercell of 54 atoms whose images lie 10.5 Å apart. There, at one mean-value k-point, away from Γ, VASP relaxed ten defect structures with PBEsol, and then, with r²SCAN+rVV10, the best at each charge that the defect held. A relaxation stops, often at its first step in the second functional, once it is predicted to gain under 4 meV more in the first or 8 meV in the second, and that gain is counted. One that runs out of steps may have up to 50 meV left. The size correction (after Kumagai and Oba) uses a static permittivity of 7.6.", "Only the nearest neighbours are listed, so longer bonds may be left out. In such a compound of Tl, HSE06's gap may be too wide as well as too narrow, and the levels' depths err with it. The edges' error also passes into the formation energies of charged states, and of those with a shallow or localised carrier.", "The remaining notes are on the crystal's structure and ground state.", "The gap in r²SCAN+rVV10 is typically 20 to 30% too narrow, by our tests."], "caution": "Some of these results are doubtful; see the notes after them.", "values": {"host_band_gap_eV": 3.6, "stable_charges": [0], "further_charges_may_be_stable": true, "transition_levels": [], "formation_energy_with_fermi_level_at_valence_band_top_eV": {"0": 0.31}, "formation_energy_with_fermi_level_in_mid_gap_eV": 0.31, "growth_for_these_energies": {"favours_the_defect": "most", "chemical_potentials_from_elements_at_0_K_eV": {"Tl": -0.13, "Li": -1.74}, "in_equilibrium_with": ["the phases into which the crystal would decompose, in its place", "solid Li₂S from the Materials Project", "solid Li₂TiS₃ from Alexandria", "solid Tl₄TiS₄ from the Materials Project"]}}, "structure": {"cell": {"a": 6.075}, "sites": [["Li", "3c", 0, 0.5, 0.5], ["Tl", "1a", 0, 0, 0], ["Ti", "1b", 0.5, 0.5, 0.5], ["S", "4e", 0.2869, 0.2869, 0.2869]], "relaxed_in": "r²SCAN+rVV10", "starting_structure": "a calculated one, made by putting other elements into a structure from the Materials Project or the Crystallography Open Database and relaxing it with the learned potential PET-OMat"}, "ground_state": {"method": "r²SCAN+rVV10", "program": "our DFT code", "energy_above_hull_meV_per_atom": 75, "magnetic_order": "none"}, "notes_on_the_results": {"notes": ["Aligned by the mean electrostatic potential, HSE06's valence-band top lies 0.31 eV below r²SCAN+rVV10's, and its conduction-band bottom 0.39 eV above r²SCAN+rVV10's, whose gap is 2.91 eV with the supercell's settings. These values leave out spin–orbit coupling, which narrows the ground state's gap by 0.07 eV. Unless it is said below, a deep level stays put while those edges move, so its depth changes by that edge's shift.", "At a charge of +2, it has 4 S at 2.57 Å and 2 Ti at 3.06 Å, where Li had 4 S at 2.53 Å and 2 Ti at 3.04 Å. At a charge of 0, it has 4 S at 2.98 to 3.12 Å, 2 Ti at 3.52 Å and 2 Tl at 3.53 to 3.56 Å, where Li had 4 S at 2.53 Å and 2 Ti at 3.04 Å, and lies 1.1 Å off the site, and 2 S atoms have moved 1.0 Å away from the defect's site.", "These energies put the crystal 75 meV per atom above its competing phases of other formulas, so it is taken as level with them, which narrows the chemical potentials' range or fixes them.", "The following capture's numbers are only for information, and aren't settled, since the energy of one of its two charges isn't. At a charge of +2 the defect can capture an electron from the conduction-band bottom, which frees 2.68 eV. The atoms then move, by 9.9 amu^½ Å in mass-weighted distance, and give 0.87 eV to phonons, so the emission peaks at 1.81 eV. Of that relaxation, 0.18 eV is the correction for the cell's size, mostly for the ions' polarisation beyond it. The motion and its forces are only those within the cell. By the forces that set off that motion, the phonons' mean energy is 23 meV, and so the Huang–Rhys factor is 37. That makes the band 0.33 eV wide at half its height in the cold, and 0.52 eV at 300 K. The two states' parabolas cross 0.94 eV up, which is the classical barrier to capture without light. Any error in HSE06's gap passes into these energies. This capture is at the level (+2/+1), 0.93 eV above the valence-band top and 2.68 eV below the conduction-band bottom. That isn't among the levels above, since the state at a charge of +1 misses being stable by 0.12 eV where it comes nearest. In that state, with one unpaired electron and 67% of the atoms' spin on one Tl and two S, it has 4 S at 2.79 Å and 2 Ti at 3.27 Å, where Li had 4 S at 2.53 Å and 2 Ti at 3.04 Å, and lies 0.4 Å off the site.", "No run was made at a negative charge, since the search stops where PBEsol shows no level of the defect's own for more electrons, so such a state isn't ruled out.", "At a charge of +2, but for the move of the valence-band top to HSE06's, holes are bound hardly more deeply than in the perfect crystal, if at all, and may lie on the host. So that charge isn't counted. Whether a charge more positive than 0 is stable isn't known, since that turns on an energy that this method can't give.", "These numbers aren't settled, and are only for information. With the Fermi level at the valence-band top, the formation energy came out at −1.30 eV at a charge of +2 and −0.38 eV at +1. Counted from the valence-band top, the runs put the level (+2/0) at 0.81 eV.", "No growth is in equilibrium with so unstable a crystal. Its own atoms' chemical potentials are on average 0.08 eV higher than those that are used, and one element's may be many times that, which would shift the formation energies, but not the levels."], "on_the_method": {"known_error": "This sort of defect wasn't checked systematically, but donors' levels deeper than 0.1 eV were 0.4 eV from measured ones on average, and anion vacancies' 0.6 eV; formation energies were 0.5 eV off for Schottky and Frenkel pairs, nearly all in halides, and a like calculation of neutral oxygen vacancies was 0.8 eV off."}}, "run_times": {"this_property": ["Our DFT code, r²SCAN single point, 2 runs (9 atoms): 7 s (256 k-points) and 8 s (54 k-points) on 4 vCPUs (AMD EPYC).", "Our DFT code, r²SCAN single point with band energies, 3 runs (9 atoms): from 8 s (54 k-points, bands at 19 k-points) to 8 s (5×5×5 k-mesh, bands at 4 k-points) on 4 vCPUs, summing to 24 s.", "Our DFT code, HSE06 single point with band energies, 2 runs (9 atoms, 54 k-points): 23 s (bands at 2 k-points) and 30 s (bands at 1 k-point) on 16 vCPUs (Intel Xeon).", "Our DFT code, r²SCAN DFPT Γ-point phonons, permittivity and Born charges with their ground state (9 atoms, 5×5×5 k-mesh, further k-points of its own for the field's response): 20 s on 16 vCPUs (Intel Xeon).", "pydefect, finite-size charge corrections, 10 runs: 2 to 3 s each on 4 vCPUs (AMD EPYC), summing to 22 s.", "Its runs, timed or not, include those on the perfect crystal, and any on an element, but not those behind its hull of competing phases."]}}